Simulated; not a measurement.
{"formula": "C6H16I2N2Pd", "space_group": "C2/c", "property": "orbital make-up of the electronic states", "method": {"name": "r²SCAN+rVV10, with Löwdin's projections of the states", "program": "our DFT code", "known_error": "In our tests on 61 crystals, our DFT code and VASP agreed within 0.05 eV on a centre and 1 point on a share nine times in ten, but another choice of orbitals often changes a share by 10 to 60% of itself, and typically moves a centre by 0.1 eV, or by 0.3 for an early metal's d and 0.7 for a metal's p."}, "notes": ["Our DFT code projects the states on free atoms' orbitals, made orthogonal by Löwdin's method, and our own script averages over energy, so counts and shares are approximate.", "A shell's centre is the mean energy of the middle 80% of its filled states, over all its element's atoms, and its marks are the means around their 10% and 90% points. Its count includes its share of the bonds, so a formally empty shell has one too.", "What a shell has below the lowest energy that is counted, as in the 2s bands of N, O and F, is left out, so its count can be short.", "Energies are from the valence-band top, and states are counted down to −12 eV. A shell may have gaps between its marks, so its centre is a mean and needn't be a level. Weight in a distant band can pull a mark far out, and the centre too.", "The shares of the highest filled and the lowest empty state are means over any states that are degenerate with them. Those within 0.3 eV can differ, since a flatter band nearby can outweigh that state.", "The rest of the states lies in shells that aren't named, such as most elements' outer s, or in no orbital, as between the atoms. Most metals' empty p shells aren't projected on, so their neighbours' counts and shares take in part of that weight.", "These states are calculated without spin–orbit coupling, which would split I 5p."], "caution": "The crystal's structure or ground state is in some doubt; see the notes after the results.", "values": {"filled_shells": {"N 2p": {"electrons_per_atom": 3.1, "centre_eV": -5.4, "lower_mark_eV": -8.2, "upper_mark_eV": -1.6}, "H 1s": {"electrons_per_atom": 0.7, "centre_eV": -5.53, "lower_mark_eV": -9.6, "upper_mark_eV": -3.4}, "Pd 4d": {"electrons_per_atom": 9.0, "centre_eV": -1.62, "lower_mark_eV": -3.9, "upper_mark_eV": -0.4}, "C 2p": {"electrons_per_atom": 3.0, "centre_eV": -5.63, "lower_mark_eV": -8.5, "upper_mark_eV": -3.7}, "I 5p": {"electrons_per_atom": 5.4, "centre_eV": -1.06, "lower_mark_eV": -2.9, "upper_mark_eV": -0.1}}, "shares_within_0.3_eV_of_the_valence_band_top_percent": {"I 5p": 78, "Pd 4d": 16, "N 2p": 2, "C 2p": 2, "H 1s": 1, "the rest": 2}, "shares_within_0.3_eV_of_the_conduction_band_bottom_percent": {"Pd 4d": 40, "I 5p": 31, "N 2p": 16, "H 1s": 4, "C 2p": 1, "the rest": 8}, "shares_of_the_highest_filled_state_percent": {"I 5p": 89, "N 2p": 4, "C 2p": 3, "Pd 4d": 2, "H 1s": 1, "the rest": 2}, "shares_of_the_lowest_empty_state_percent": {"Pd 4d": 42, "I 5p": 29, "N 2p": 15, "H 1s": 5, "C 2p": 1, "the rest": 8}}, "structure": {"cell": {"a": 7.847, "b": 14.751, "c": 10.377, "beta": 106.82}, "sites": [["N", "8f", 0.1696, 0.0881, 0.3507], ["H", "8f", 0.0236, 0.1722, 0.1084], ["H", "8f", 0.0949, 0.3466, 0.661], ["H", "8f", 0.1027, 0.4669, 0.6848], ["H", "8f", 0.1431, 0.2311, 0.3409], ["H", "8f", 0.1306, 0.0692, 0.542], ["H", "8f", 0.171, 0.4796, 0.4783], ["H", "8f", 0.1854, 0.3603, 0.4597], ["H", "8f", 0.2267, 0.3945, 0.8153], ["Pd", "4e", 0, 0.9809, 0.25], ["C", "8f", 0.0573, 0.171, 0.3218], ["C", "8f", 0.1792, 0.4043, 0.7067], ["C", "8f", 0.2401, 0.0785, 0.4981], ["I", "8f", 0.2174, 0.1461, 0.8746]], "relaxed_in": "r²SCAN+rVV10", "starting_structure": "a measured one from the Crystallography Open Database"}, "ground_state": {"method": "r²SCAN+rVV10", "program": "our DFT code", "energy_above_hull_meV_per_atom": 138, "magnetic_order": "none"}, "notes_on_the_results": {"notes": ["The remaining notes are on the crystal's structure and ground state.", "In our tests on crystals of molecules, so narrow a gap in r²SCAN+rVV10 was typically 25 to 40% narrower than HSE06's."]}, "run_times": {"this_property": ["Our DFT code, r²SCAN+rVV10 single point with density of states (54 atoms, 48 k-points, 486-point k-mesh for the density of states): 1.8 min on 16 vCPUs (Intel Xeon)."]}}